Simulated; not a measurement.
{"step": "MoOI3* → MoOI2* + I*", "face": "Mo(321)", "about": "Part of a network of reactions for the thermal atomic layer deposition of Mo on itself. The slab was cut from the crystal at rev-vdW-DF2's lattice (a = 3.149 Å), and is 8.2 Å thick, with its lowest 45% of atoms held. It has narrow (110) terraces, between close-packed steps. In rev-vdW-DF2's tests of this slab with Cl, CO and an adatom, a finer k-mesh than the energies' moved an energy of adsorption by up to 0.02 eV (0.9%), a wider cell (where the site was the same) by 0.010 eV (0.5%), and more held layers by 0.007 eV (0.4%), where the percentages are of those energies' mean size.", "method": "Plane-wave PAW DFT in our DFT code. rev-vdW-DF2 made the structures and vibrations, from starts that learned potentials proposed, and r²SCAN+rVV10, optB88-vdW and RPBE are single points on those structures. optB88-vdW is close kin to rev-vdW-DF2, so their agreement shows little, and RPBE has no dispersion, so it binds large fragments too weakly. A star marks what is adsorbed. Each fragment is alone in its cell on a clean face, where a film that grows is crowded and rough. Energies are electronic, with no zero-point energy unless they say so. The slab is Mo66, with its lowest 30 atoms held, in a cell of 1.11 nm² by 25 Å, with a dipole correction. Its k-mesh is 2×2 shifted for structures and 3×3 for energies, which are extrapolated from a Gaussian smearing of 0.2 eV. Each energy had a search for lower electronic states. rev-vdW-DF2's also tested for a magnet, and the other methods have spin only where it found one. Wavenumbers are with the slab held still, so by the reduced mass the stretch of a bond to one of its atoms is too low, by up to about half where that atom is much the lighter. Reactants and products are each at their lowest found, and apart, from runs that aren't among those timed here. Atoms count as bonded within 1.22 times the sum of their covalent radii plus 0.1 Å, and hollows of different stacking aren't told apart.", "search": "The learned potential PET-MAD began 18 scans and 40 guesses with the bonds half made, and refined the lowest, which it also tried at 24 other places. Another learned potential climbed from 32 copies of the lowest tops. DFT tried 3 of the lowest paths, and a lower one may exist. Moves between sites and conformers are taken to be faster than the step. One calculator jumped between all these structures, which is the likely cause of any warning on its trajectory's energy.", "known_errors": ["Against 15 barriers of small molecules on Ru, Rh, Ir and NiAl, derived from measurements (three are those of functionals that match molecular beams, one of them RPBE), the mean absolute error was 0.41 eV (46% of the mean size) in rev-vdW-DF2, 0.50 (55%) in r²SCAN+rVV10, 0.35 (39%) in optB88-vdW and 0.16 (18%) in RPBE. On average rev-vdW-DF2 put the 7 from the gas 0.56 eV (77%) too low, the 5 splittings on the surface 0.29 eV (31%) too low and the 3 recombinations 0.28 eV (22%) too high. In rev-vdW-DF2, 29 differences between them of over 0.2 eV (0.87 on average) were 58% off, and 86% had the right sign. So rev-vdW-DF2 missed our pass mark (0.2 eV and 25%, with differences under 50% off and 85% right in sign). RPBE met it. Trends between faces are barely tested. No measured case had a halogen, a precursor or a large ligand, or was on Mo or a silicide.", "In all 26 whole reactions that were checked against tabulated enthalpies (of metal halides, carbonyls and RuO₄), all four methods put the way from the gaseous precursor to the film too far uphill, by a mean 1.6 to 1.9 eV a molecule (47% to 57% of the mean size). Their spread doesn't show this error, and how it's shared among the steps is unknown.", "A random 162 steps were searched again on PET-MAD alone, about three times as hard and from another seed. In rev-vdW-DF2 its top was over 0.1 eV lower (about 14% of a typical barrier) in 24, and that much higher in 11. Only 10 of the lower ones were converged saddles that lead to the products, and those were at most 0.5 eV lower.", "As a test of the program alone, VASP made r²SCAN+rVV10 single points on the same structures for 1099 steps of smaller fragments without spin. Its barriers differed from our DFT code's by a mean 0.004 eV (0.6% of their mean size), and by at most 0.03."], "outcome": "The top is a saddle that was converged on DFT's forces, with a negative curvature along its mode. DFT relaxations from its two sides gave the structures before and after it. Those could stop at 0.05 eV/Å, so either may be a shelf and no true minimum.", "top_above_the_reactants_eV": {"rev-vdW-DF2": 0.03, "r²SCAN+rVV10": 0.03, "optB88-vdW": 0.05, "RPBE": 0.03, "range": "0.02 eV, of values near zero (0.02 eV without RPBE)"}, "reaction_energy_eV": {"rev-vdW-DF2": -0.93, "r²SCAN+rVV10": -1.02, "optB88-vdW": -0.85, "RPBE": -1.04, "range": "0.19 eV, 20% of their mean size (0.17 eV without RPBE)", "signs": "agree"}, "rates": {"about": "By transition-state theory, at kT/h over the highest in free energy of the top and the two sides, with no tunnelling, diffusion or count of equivalent paths. Where two fragments meet, a constant is per site, and is to be multiplied by both coverages. The adsorbate's atoms vibrate harmonically on a rigid slab, with imaginary modes and those under 50 cm⁻¹ raised to that, which understates the entropy of what is loosely bound.", "°C": [200, 300, 400], "forward": {"rev-vdW-DF2_zero_point_change_to_the_top_eV": -0.01, "rev-vdW-DF2_prefactor_over_the_top_at_300_°C_per_s": "2.2e+12", "log10_rate_constant_per_s": {"rev-vdW-DF2": [12.1, 12.1, 12.2], "r²SCAN+rVV10": [12.1, 12.1, 12.2], "optB88-vdW": [11.9, 12.0, 12.0], "RPBE": [12.0, 12.1, 12.2], "range": [0.2, 0.1, 0.2], "range_without_RPBE": [0.2, 0.1, 0.2]}}, "backward": {"rev-vdW-DF2_zero_point_change_to_the_top_eV": 0.0, "rev-vdW-DF2_prefactor_over_the_top_at_300_°C_per_s": "9.4e+11", "log10_rate_constant_per_s": {"rev-vdW-DF2": [1.7, 3.5, 4.8], "r²SCAN+rVV10": [0.8, 2.8, 4.1], "optB88-vdW": [2.4, 4.0, 5.2], "RPBE": [0.5, 2.5, 3.9], "range": [1.9, 1.5, 1.3], "range_without_RPBE": [1.6, 1.2, 1.1]}}}, "in_rev-vdW-DF2": {"apart": {"MoOI3*": "Mo to 5 Mo; I to 2 Mo; I to 1 Mo; I to 3 Mo; O to 2 Mo", "MoOI2*": "Mo to 6 Mo; I to 3 Mo (×2); O to 2 Mo", "I*": "I to 3 Mo"}, "along_the_path": {"before": {"eV_against_the_top_on_the_structures_mesh": -0.01, "parting_Mo1–I3_Å": 3.04, "bonded": "Mo to 5 Mo; I to 2 Mo (×2); I to 3 Mo; O to 2 Mo"}, "top": {"eV_against_the_top_on_the_structures_mesh": 0.0, "parting_Mo1–I3_Å": 3.24, "bonded": "Mo to 5 Mo; I to 2 Mo (×2); I to 3 Mo; O to 2 Mo"}, "after": {"eV_against_the_top_on_the_structures_mesh": -0.11, "parting_Mo1–I3_Å": 3.93, "bonded": "Mo to 5 Mo; I to 2 Mo; I to 3 Mo (×2); O to 2 Mo"}}, "at_the_top": {"bonds_to_the_slab_Å": {"Mo1–Mo(s)": [2.57, 2.6, 2.67, 3.25, 3.42], "I2–Mo(s)": [2.83, 2.87], "I3–Mo(s)": [2.8, 3.01], "I4–Mo(s)": [2.91, 2.93, 2.98], "O5–Mo(s)": [1.97, 2.13]}, "own_bonds_Å": {"Mo1–I2": 3.02, "Mo1–I3": 3.24, "Mo1–I4": 2.93, "Mo1–O5": 2.04}, "bader_charge_e": -1.67, "bader_charges_e": {"Mo1": 0.63, "I2": -0.39, "I3": -0.42, "I4": -0.41, "O5": -1.08}, "work_function_eV": {"clean": 4.45, "with_it": 4.34}, "d_band_centre_of_the_bonded_atoms_when_clean_eV": -0.18, "largest_move_of_a_slab_atom_Å": 0.16, "wavenumbers_cm-1": "25i 40 44 60 71 76 96 107 112 117 153 162 266 428 504", "structure_Å": "Mo1 0.00 0.00 0.94; I2 -2.57 -0.06 2.52; I3 3.02 0.18 2.09; I4 0.15 2.78 1.85; O5 -0.26 -1.98 1.35; Mo(s) -1.97 1.04 -1.42; Mo(s) 0.05 -0.80 -1.53; Mo(s) 3.00 -0.27 -0.68; Mo(s) 1.06 1.63 -0.74; Mo(s) -1.99 -1.60 0.16; Mo(s) -3.99 0.27 0.09; Mo(s) 3.99 2.16 0.04; Mo(s) -0.98 3.53 -0.73; Mo(s) 2.03 4.04 -0.02; Mo(s) 0.14 -3.42 0.06"}}, "doubts": ["Some of these results are doubtful; see the notes after them."], "notes_on_the_results": {"doubts": ["MoOI3* has a pose 0.42 eV lower in rev-vdW-DF2 that counts as broken, though its Mo–I distance is only 3.63 Å, so its energy depends on where a bond is taken to end.", "MoOI2* is 0.18 eV higher in rev-vdW-DF2 in the lowest pose found with no bond past the usual limit."]}, "run_times": ["a search for a fragment's poses with the learned potential PET-MAD (71 atoms): 461 s on 16 vCPUs (AMD EPYC).", "a search for a step's saddles with the learned potential PET-MAD (71 atoms): 509 s on 16 vCPUs (AMD EPYC).", "rev-vdW-DF2 search for a saddle and its ends in our DFT code, with the learned potential PET-MAD choosing the steps (71 atoms): 1,226 s on 16 vCPUs (AMD EPYC).", "rev-vdW-DF2 relaxation of a slab in our DFT code (66 atoms): 29 s on 16 vCPUs (AMD EPYC).", "rev-vdW-DF2 single point on a slab in our DFT code, with a search for lower electronic states, 3 runs (66 to 71 atoms): 16 to 339 s each on 16 vCPUs (AMD EPYC).", "r²SCAN+rVV10 single point on a slab in our DFT code, with a search for lower electronic states, 2 runs (66 to 71 atoms): 117 to 267 s each on 16 vCPUs (AMD EPYC).", "optB88-vdW single point on a slab in our DFT code, with a search for lower electronic states, 2 runs (66 to 71 atoms): 36 to 51 s each on 16 vCPUs (AMD EPYC).", "RPBE single point on a slab in our DFT code, with a search for lower electronic states, 2 runs (66 to 71 atoms): 34 to 60 s each on 16 vCPUs (AMD EPYC, Intel Xeon).", "searches for saddles and their ends with a learned potential, and not DFT (71 atoms): 17 s on one shared H100.", "rev-vdW-DF2 force constants of an adsorbate by finite differences in our DFT code (71 atoms): 1,589 s on 16 vCPUs (Intel Xeon)."]}